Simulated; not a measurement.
{"formula": "C10H16O10Zn", "space_group": "P-1", "property": "Seebeck coefficient against doping and temperature", "of": {"carriers": "holes"}, "method": {"name": "Boltzmann equation at a constant relaxation time, on r²SCAN's bands with spin–orbit coupling and without rVV10", "program": "The DFT code and BoltzTraP2 26.3.1", "known_error": "In our only tests with gaps over 1 eV in r²SCAN, on three oxides and TiCoSb, whose gaps reach 2.2 eV, it fell short of all 14 measured coefficients, typically by a third. Our checks add no k-points between the lines that a note describes, so a value can occasionally be off by several times what they show, above all where many bands cross near an edge, as in a supercell."}, "notes": ["Each mass is that of one parabolic band with as many holes and the same conductivity or Seebeck coefficient.", "While one sign of carrier conducts, the coefficient depends on how the relaxation time changes with energy, and not on its length. The second set of values has scattering in proportion to the density of states, which in doped crystals missed measurements by more, nearly always falling short, and sometimes had the wrong sign.", "The highest power factor is sought among the dopings of 10¹⁷ to 10²¹ per cm³ that give the coefficient the carriers' own sign, and leave the Fermi level within 0.5 eV of the gap.", "Doping only moves the Fermi level in the static crystal's bands, which is crude at 10²¹ per cm³. Phonon drag and polarons are left out, and whether the crystal can be so doped or so heated isn't calculated.", "The remaining notes are on the crystal's structure and ground state.", "The gap in r²SCAN+rVV10 is typically 20 to 30% too narrow, by our tests."], "caution": "Some of these results are doubtful; see the notes after them.", "values": {"net_doping_per_cm3": [1e+18, 1e+19, 1e+20, 1e+21], "seebeck_coefficient_microvolt_per_K": {"300 K": [682, 483, 285, 95], "600 K": [727, 529, 330, 126], "900 K": [741, 543, 343, 135]}, "seebeck_coefficient_with_scattering_by_density_of_states_microvolt_per_K": {"300 K": [665, 466, 268, 88], "600 K": [720, 521, 323, 123], "900 K": [738, 539, 340, 134]}, "seebeck_coefficient_by_axis_microvolt_per_K": {"best conducting": {"300 K": [691, 492, 295, 104], "600 K": [734, 535, 336, 130], "900 K": [745, 546, 347, 138]}, "second": {"300 K": [652, 453, 253, 47], "600 K": [696, 497, 298, 96], "900 K": [721, 522, 323, 120]}, "third": {"300 K": [736, 537, 340, 157], "600 K": [805, 606, 408, 206], "900 K": [807, 609, 409, 200]}}, "conductivity_over_relaxation_time_1e18_per_ohm_m_s": {"300 K": [0.0042, 0.041, 0.41, 3.4], "600 K": [0.0031, 0.031, 0.31, 2.7], "900 K": [0.0024, 0.024, 0.24, 2.1]}, "conductivity_over_relaxation_time_by_axis_1e18_per_ohm_m_s": {"best conducting": {"300 K": [0.0096, 0.096, 0.95, 8.5], "600 K": [0.0077, 0.077, 0.77, 6.8], "900 K": [0.0062, 0.062, 0.61, 5.3]}, "second": {"300 K": [0.0029, 0.029, 0.28, 1.7], "600 K": [0.0017, 0.017, 0.16, 1.2], "900 K": [0.0011, 0.011, 0.11, 0.87]}, "third": {"300 K": [1.6e-06, 1.6e-05, 0.00016, 0.0019], "600 K": [2.1e-06, 2.1e-05, 0.00022, 0.0024], "900 K": [2.3e-06, 2.3e-05, 0.00024, 0.0025]}}, "fermi_level_below_the_valence_band_top_eV": {"300 K": [-0.16, -0.1, -0.03, 0.05], "600 K": [-0.35, -0.23, -0.11, 0.03], "900 K": [-0.56, -0.39, -0.2, 0.0]}, "conductivity_mass_in_electron_masses": {"300 K": [6.8, 6.8, 6.9, 8.2], "600 K": [9.0, 9.0, 9.1, 11], "900 K": [12, 12, 12, 14]}, "seebeck_mass_in_electron_masses": {"300 K": [4.3, 4.3, 4.2, 3.4], "600 K": [3.1, 3.0, 3.0, 2.4], "900 K": [2.3, 2.3, 2.2, 1.8]}, "highest_power_factor_over_relaxation_time_1e10_W_per_m_K2_s": {"300 K": 4.4, "600 K": 5.2, "900 K": 4.5}, "doping_at_that_power_factor_per_cm3": {"300 K": 4e+20, "600 K": 5e+20, "900 K": 5e+20}, "seebeck_coefficient_at_that_power_factor_microvolt_per_K": {"300 K": 178, "600 K": 192, "900 K": 200}, "gap_of_these_bands_eV": 3.38}, "structure": {"cell": {"a": 4.831, "b": 5.537, "c": 11.753, "alpha": 93.95, "beta": 94.43, "gamma": 94.96}, "sites": [["Zn", "1a", 0, 0, 0], ["H", "2i", 0.0392, 0.7013, 0.6462], ["H", "2i", 0.1596, 0.6877, 0.8426], ["H", "2i", 0.2181, 0.362, 0.9251], ["H", "2i", 0.278, 0.727, 0.3897], ["H", "2i", 0.3322, 0.3678, 0.5101], ["H", "2i", 0.3812, 0.9192, 0.8428], ["H", "2i", 0.4484, 0.2875, 0.0196], ["H", "2i", 0.4934, 0.5658, 0.3001], ["C", "2i", 0.0217, 0.8325, 0.5821], ["C", "2i", 0.1891, 0.2057, 0.5063], ["C", "2i", 0.1831, 0.7494, 0.2105], ["C", "2i", 0.2121, 0.038, 0.5891], ["C", "2i", 0.391, 0.7343, 0.3127], ["O", "2i", 0.0366, 0.3913, 0.7951], ["O", "2i", 0.2634, 0.8229, 0.8903], ["O", "2i", 0.2469, 0.9006, 0.1393], ["O", "2i", 0.2531, 0.3177, 1.0047], ["O", "2i", 0.411, 0.0599, 0.6789]], "relaxed_in": "r²SCAN+rVV10", "starting_structure": "a measured one from the Crystallography Open Database"}, "ground_state": {"method": "r²SCAN+rVV10", "program": "dft", "energy_above_hull_meV_per_atom": 148, "magnetic_order": "none"}, "notes_on_the_results": {"notes": ["The holes are so heavy that they may hop rather than move in bands, which the calculation assumes.", "The bands have a gap of 3.38 eV, against a gap of 3.38 eV without spin–orbit coupling.", "Within 0.3 eV of their top, the valence bands have maxima at the zone-boundary point k = (0.5, 0, −0.5) (one valley). Here k is in the reciprocal axes of the conventional cell. Valleys with a barrier of under 15 meV between them count as one. Where two bands cross, the interpolation can make the crossing look like a valley.", "The sums count the calculated bands' states within 1.2 eV of the band edges, with BoltzTraP2's limit on the Fermi function's argument (fd._FD_XMAX) set to 60. For the second set, our script finds the mean squared velocity at each energy in bins of 0.005 meV, on up to eight randomly shifted k-meshes.", "BoltzTraP2 interpolated the bands from 604 k-points that symmetry leaves distinct, and misses further points near the edges by about 1 meV. The crystal's lattice planes lie up to 11.7 Å apart, so each k-point near a band edge was put on a line of 12 across the zone, at right angles to those planes. As a check, the sums were repeated with lines of half as many, and with a Fourier series that is smoother from one line to the next, each time with other random shifts. That changes the given tables of Seebeck coefficients and conductivities by 4% or less, with a coefficient's size taken as at least 86 μV/K and at most 500.", "The values without an axis are for grains of all orientations side by side. In so low a symmetry the axes are the conductivity's principal ones, which are found anew at each doping and temperature. It can conduct under 5% as well along the third as it does at best, so the coefficient there is of little use.", "The remaining notes are on the crystal's structure and ground state.", "Its volume ends 7% smaller than in the measured structure from which it began. The calculation leaves out thermal and zero-point expansion."]}, "run_times": {"this_property": ["r²SCAN single point, 2 runs (37 atoms): 7 s (32 k-points) and 13 s (144 k-points) on 16 vCPUs (AMD EPYC).", "r²SCAN single point with band energies, 2 runs (37 atoms, 32 k-points): 9 s (bands at 45 k-points) and 15 s (bands at 132 k-points) on 16 vCPUs (AMD EPYC).", "r²SCAN+SOC single point with band energies, 2 runs (37 atoms, 32 k-points): 1.7 min (bands at 74 k-points) and 1.9 min (bands at 207 k-points) on 16 vCPUs (Intel Xeon).", "r²SCAN+SOC single point with band energies, 2 runs (37 atoms, 32 k-points): 3.2 min (bands at 181 k-points) and 3.8 min (bands at 180 k-points) on 16 vCPUs (Intel Xeon).", "BoltzTraP2, band interpolation and Boltzmann transport, 3 runs (37 atoms, 4 bands): from 12 s (304 irreducible k-points) to 18 s (604 irreducible k-points) on 4 vCPUs (Intel Xeon), summing to 45 s.", "BoltzTraP2, band interpolation and search for valleys (37 atoms, 4 bands, 249 irreducible k-points): 2 s on 4 vCPUs (Intel Xeon).", "Together these used 3.1 vCPU-hours."]}}